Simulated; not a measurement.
{"formula": "SnO2", "space_group": "Pbcn", "property": "refractive index and optical absorption", "method": {"name": "r²SCAN by independent particles, moved to HSE06's gap, without excitons, local fields, phonons or spin–orbit coupling", "program": "dft", "known_error": "In our tests on 54 crystals with direct gaps over 1.2 eV, it missed the refractive index measured below the gap by 3% on average, while Abbe numbers were about a quarter too high, and absorption near the edge was often only half the measured."}, "notes": ["The onsets share the error of HSE06's gap. In our tests on 31 oxides and halides of Zn, Cd, Ga, In, Ge, Sn or Sb, HSE06's gap was nearly always narrower than the measured one, by 0.55 eV on average.", "The remaining notes are on the crystal's structure and ground state.", "The gap of an oxide of Zn, Cd, In or tetravalent Sn in r²SCAN is often half the real one."], "values": {"refractive_index_at_long_wavelengths": 1.96, "electronic_permittivity": 3.83, "refractive_index_at_589_nm": 2.0, "refractive_index_at_589_nm_by_polarisation": {"along a": 1.99, "along b": 1.99, "along c": 2.02}, "birefringence_at_long_wavelengths": 0.036, "birefringence_at_589_nm": 0.032, "abbe_number": 28, "onset_of_direct_absorption_at_1_per_μm_eV": 3.28, "onset_above_band_gap_eV": 0.14, "onset_of_direct_absorption_at_10_per_μm_eV": 5.01, "direct_absorption_at_589_nm_per_μm": 0, "efficiency_of_an_ideal_solar_cell_0.5_μm_thick_by_direct_absorption_percent": 2.3}, "measured": ["Measured on SnO2 (rutile, P42/mnm): electronic permittivity 3.92 (low temperature).", "Measured on SnO2 (P42/mnm): electronic permittivity 4.1 (approximate value).", "Measured on SnO2 (rutile, P42/mnm): electronic permittivity 3.9.", "Measured on SnO2 (rutile, P42/mnm): refractive index 2.006.", "Measured on SnO2 (cassiterite, P42/mnm): refractive index 2 (at 589 nm, in the basal plane, average over natural samples).", "Measured on SnO2 (cassiterite, P42/mnm): refractive index 2.097 (at 589 nm, along c).", "Measured on SnO2 (P42/mnm): refractive index 2.1.", "Measured on SnO2 (cassiterite, P42/mnm): refractive index 1.9899 (single crystal, at 653 nm, in the basal plane).", "Measured on SnO2 (cassiterite, P42/mnm): refractive index 2.093 (single crystal, at 589 nm, along c, 298 K).", "Measured on SnO2 (P42/mnm): refractive index 2 (at 589 nm).", "Measured on SnO2 (tetragonal, P42/mnm): refractive index 2.088 (at 589 nm, along c).", "Measured on SnO2 (cassiterite (rutile), P42/mnm): size of the birefringence 0.097 (at 589 nm).", "Measured on SnO2 (cassiterite, P42/mnm): size of the birefringence 0.096 (at 589 nm, mean value, natural mineral)."], "structure": {"cell": {"a": 4.731, "b": 5.744, "c": 5.239}, "sites": [["Sn", "4c", 0, 0.165, 0.25], ["O", "8d", 0.2298, 0.1077, 0.5789]], "relaxed_in": "r²SCAN", "starting_structure": "a calculated one from the Open Quantum Materials Database"}, "ground_state": {"method": "r²SCAN", "program": "dft", "energy_above_hull_meV_per_atom": 17, "magnetic_order": "none"}, "notes_on_the_results": {"notes": ["Every transition is moved up by 1.05 eV, which makes the least direct gap 3.13 eV, as in HSE06. That is also its band gap.", "The transition across r²SCAN's least direct gap, at Γ, is weak: its Kane energy 2|p|²/m is 0.64 eV, as a mean over polarisations (0.00 along a, 0.00 along b and 1.9 along c). The first transition at that point whose mean Kane energy is 1 eV or more lies 0.11 eV higher.", "Some polarisation reaches 1 per μm at 3.21 eV, and at 3.68 eV all of them do, a spread of 0.47 eV. By axis, it is first reached at 3.26 eV along a, 3.68 eV along b and 3.21 eV along c.", "Up to 10 eV, the mean ε₂, smoothed, has a peak of 3.5 at 8.8 eV.", "Sunlight (AM1.5G) offers 1.2 mA/cm² above the band gap of 3.13 eV, of which a film 500 nm thick on a mirror, with no reflection at its front, absorbs 0.9. With only the radiative loss of a perfect absorber with that gap, a film's efficiency would be 2.3%.", "The remaining notes are on the crystal's structure and ground state.", "The crystal lies 17 meV per atom above another structure of this formula, one from the Materials Project in space group P4_2/mnm."]}, "run_times": {"this_property": ["HSE06 single point with band energies (12 atoms, 64 k-points, bands at 2 k-points): 21 s on 16 vCPUs (AMD EPYC).", "r²SCAN single point with independent-particle optics, 2 runs (12 atoms, 120 k-points): 7 s (1 k-point for the optics, 17 empty bands) and 2.5 min (33 empty bands) on 4 vCPUs (AMD EPYC).", "Together these used 16 vCPU-minutes."]}}